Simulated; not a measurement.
{"formula": "Mn", "space_group": "C2/m", "property": "relaxed structure and formation energy", "method": {"name": "r²SCAN", "program": "dft", "known_error": "On elements in our tests, it missed measured volumes by 1.5% on average. Its competing phases and elements may have used any of our builds. Put on one zero, their energies agreed within 0.13 meV per atom in nine of ten, but about one magnetic run in fifty ended in another state."}, "notes": ["A learned potential took the relaxation's first steps, and DFT finished it. No distortion of lower symmetry was looked for, except any that an order of spins or orbitals brings, so the crystal may be unstable against one.", "The hull is built from a list of measured and predicted phases of these elements, in the same method. Most of those were relaxed by a learned potential and then loosely by DFT, which in a few left the potential's cell as it was.", "In our tests the cohesive energies of 22 transition metals missed by 0.4 eV per atom on average, and a compound carries its elements' errors in proportion.", "The states at the Fermi level are averaged over about 0.1 eV.", "A label such as Mn1 counts that element's sites, in the structure's order.", "r²SCAN can give a metal moments that are too large, or that the real one lacks, and can choose the wrong order.", "r²SCAN's large moments on Mn made several metals' volumes over 5% too large in our tests."], "structure": {"cell": {"a": 4.599, "b": 2.877, "c": 6.891, "beta": 104.79}, "sites": [["Mn", "2a", 0, 0, 0], ["Mn", "4i", 0.2631, 0, 0.6663]], "relaxed_in": "r²SCAN", "before_relaxation": {"source": "a calculated one from the Alexandria database", "space_group": "R-3m", "cell": {"a": 2.489, "c": 18.014}, "sites": [["Mn", "3a", 0, 0, 0], ["Mn", "6c", 0, 0, 0.222]]}}, "values": {"formation_energy_eV_per_atom": 0.008, "energy_above_hull_meV_per_atom": 8, "cohesive_energy_eV_per_atom": 3.22, "band_gap_eV": 0.0, "states_at_fermi_level_per_eV_per_atom": 0.65, "unenhanced_sommerfeld_coefficient_mJ_per_K2_per_mol_of_atoms": 1.53, "density_g_per_cm3": 6.21, "volume_Å3_per_atom": 14.7, "magnetic_order": "antiferromagnetic", "kind_of_order_is_decided_in_this_method": true, "net_moment_μB_per_formula_unit": 0.0, "dimensions_of_bonding": 3, "is_polar": false, "nearest_neighbours_Å": {"Mn–Mn": 2.68}, "neighbours": {"Mn1": "12 Mn at 2.70 to 2.88 Å [cuboctahedron]", "Mn2": "12 Mn at 2.68 to 2.88 Å [anticuboctahedron]"}}, "measured": ["Measured on Mn (phase not stated): Sommerfeld coefficient 13.8 mJ/(K²·mol of atoms) (2 to 4 K).", "Measured on Mn (α, I-43m): Sommerfeld coefficient 13.8 mJ/(K²·mol of atoms).", "Measured on Mn (phase not stated): band gap 0 eV (a metal, no gap).", "Measured on Mn (P4132): band gap 0 eV (a metal, no gap).", "Measured on Mn (I-43m): cohesive energy 280.7 kJ/mol (enthalpy of atomisation).", "Measured on Mn (I-43m): cohesive energy 2.92 eV per atom (0 K).", "Measured on Mn (cubic): cohesive energy 2.92 eV per atom.", "Measured on Mn (cubic): density 7.4 g/cm³ (293 K).", "Measured on Mn (bcc): density 7.4 g/cm³.", "Measured on Mn (α, I-43m): density 7.43 g/cm³ (298 K).", "Measured on Mn (β, P4332): formation enthalpy 2 kJ/mol (298 K).", "Measured on Mn (I-43m): volume 12.20 Å³/atom (diffraction).", "Measured on Mn (I-43m): volume 12.21 Å³/atom (298 K, diffraction)."], "notes_on_the_results": {"notes": ["The crystal's relaxation began in space group R-3m with 3 atoms in the primitive cell, and didn't keep that symmetry.", "The formation energy is relative to antiferromagnetic δ-Mn (lower in r²SCAN than its usual form).", "Another structure of this formula, in space group Im-3m, lies 8 meV per atom below the crystal. That structure has a formation energy of 0.000 eV per atom and 15.0 Å³ per atom, and is listed with 1 atom in its primitive cell. On its own mesh of k-points, that structure's gap is zero in r²SCAN."]}, "run_times": {"relaxation_and_ground_state": ["The learned potential PET-OMat, first guess at the structure, which DFT may not use (3 atoms): 9 s on 4 vCPUs (AMD EPYC).", "r²SCAN single point, 2 runs (3 atoms, spin-polarised): 72 s (338 k-points) and 93 s (1,152 k-points, light settings) on 4 vCPUs (AMD EPYC).", "r²SCAN relaxation, 2 runs (3 atoms, spin-polarised): 16 s (1,024 k-points, 5 steps) and 28 s (1,350 k-points, 9 steps) on 4 vCPUs (AMD EPYC).", "r²SCAN relaxation, 2 runs (spin-polarised): 15 s (3 atoms, 6,125 k-points, 6 steps) and 15 s (6 atoms, 440 k-points, 9 steps) on 16 vCPUs (AMD EPYC).", "r²SCAN single point, 10 runs (spin-polarised, light settings): from 6 s (3 atoms, 784 k-points) to 13 s (6 atoms, 392 k-points) on 4 vCPUs (AMD EPYC), summing to 88 s.", "r²SCAN single point (6 atoms, 968 k-points, spin-polarised): 9 s on 16 vCPUs (AMD EPYC).", "r²SCAN single point with band energies (6 atoms, 968 k-points, bands at 628 k-points, spin-polarised): 17 s on 16 vCPUs (AMD EPYC).", "Together these used 35 vCPU-minutes."]}}